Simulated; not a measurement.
{"formula": "TlICl2", "space_group": "P6_3/mmc", "property": "spin–orbit splittings at the band edges", "method": {"name": "r²SCAN with spin–orbit coupling", "program": "dft", "known_error": "In our tests on 11 semiconductors with no atom heavier than tellurium, r²SCAN's split-off energies were typically 5% under the measured ones (in Carrier and Wei, arXiv:cond-mat/0403409), while its gaps are usually too narrow, and its spin splittings have had only one test against measurement (Sakano et al., arXiv:1205.3005)."}, "notes": ["The bands, and so the gap, were made self-consistent with spin–orbit coupling, with no atom moved.", "The crystal has an inversion, which with time reversal keeps every level twofold, so no band's spins are split.", "The remaining notes are on the crystal's structure and ground state.", "The gap of a halide in r²SCAN+rVV10 is typically 25 to 35% too narrow, by our tests.", "With spin–orbit coupling a gap in r²SCAN+rVV10 is usually too narrow, so it needn't be nearer the real one than the gap without."], "values": {"r²SCAN_gap_without_the_coupling_eV": 2.29, "r²SCAN_gap_with_the_coupling_eV": 2.09, "valence_top_at": "Γ", "conduction_bottom_at": "M", "valence_spin_splitting_meV": 0, "valence_spin_splitting_coefficient_α_eV_Å": 0, "conduction_spin_splitting_meV": 0, "conduction_spin_splitting_coefficient_α_eV_Å": 0}, "structure": {"cell": {"a": 4.934, "c": 15.882}, "sites": [["Tl", "2a", 0, 0, 0], ["I", "2c", "1/3", "2/3", 0.25], ["Cl", "4f", "1/3", "2/3", 0.0883]], "relaxed_in": "r²SCAN+rVV10", "starting_structure": "a calculated one from the Alexandria database"}, "ground_state": {"method": "r²SCAN+rVV10", "program": "dft", "energy_above_hull_meV_per_atom": 121, "magnetic_order": "none"}, "notes_on_the_results": {"notes": ["Without the coupling, neither edge is a threefold level that lies clear of the other bands, so no split-off energy is given.", "The remaining notes are on the crystal's structure and ground state.", "Another structure of this formula, one from Alexandria in space group Pnma, lies 57 meV per atom below the crystal."]}, "run_times": {"this_property": ["r²SCAN single point, 2 runs (8 atoms): 10 s (50 k-points) and 15 s (192 k-points) on 4 vCPUs (Intel Xeon).", "r²SCAN single point with band energies, 2 runs (8 atoms, 50 k-points): 17 s (bands at 26 k-points) and 22 s (bands at 45 k-points) on 4 vCPUs (Intel Xeon).", "r²SCAN+SOC single point with band energies (8 atoms, 50 k-points, with a search for the band edges over many further k-points): 15 s on 16 vCPUs (Intel Xeon).", "Together these used 8.3 vCPU-minutes."]}}